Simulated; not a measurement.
{"formula": "Y2GaSi", "space_group": "P2_1/m", "property": "magnetic ground state among collinear orders", "method": {"name": "r²SCAN", "program": "dft", "known_error": "On metals with no moment on V to Ni or in an f shell in our tests, it told rightly whether a magnet has a net moment or is an antiferromagnet in 4 of 7, gave moments to 7 of 18 that have no magnetic order, and made weak magnets' moments several times too large. Its competing phases and elements may have used any of our builds. Put on one zero, their energies agreed within 0.13 meV per atom in nine of ten, but about one magnetic run in fifty ended in another state."}, "notes": ["The moments are spins alone, and a site's is that within a sphere whose radius is about 0.4 of its atom's shortest bond.", "A label such as Y1 counts that element's sites, in the structure's order."], "caution": "Some of these results are doubtful; see the notes after them.", "structure": {"cell": {"a": 5.782, "b": 3.947, "c": 8.392, "beta": 107.84}, "sites": [["Y", "2e", 0.2077, 0.25, 0.4277], ["Y", "2e", 0.7143, 0.25, 0.9308], ["Ga", "2e", 0.6382, 0.25, 0.2869], ["Si", "2e", 0.14, 0.25, 0.7875]], "relaxed_in": "r²SCAN", "starting_structure": "a calculated one from the Open Quantum Materials Database"}, "values": {"magnetic_order": "antiferromagnetic", "kind_of_order_is_decided_in_this_method": false, "net_moment_μB_per_formula_unit": 0.0, "site_moments_μB": {"Y1": [0.1, -0.1], "Y2": [0.06, -0.06]}, "list_of_orders": [{"order": "the ground state's order", "energy_meV_per_magnetic_atom": -4.4}, {"order": "parallel spins", "energy_meV_per_magnetic_atom": 0}, {"order": "no moments", "energy_meV_per_magnetic_atom": 3.4}]}, "ground_state": {"method": "r²SCAN", "program": "dft", "energy_above_hull_meV_per_atom": 0}, "notes_on_the_results": {"notes": ["By their coarse meshes of k-points, the list's energies can be several meV off.", "The magnetic order is undecided, since the lowest states are too close to rank with confidence. One of them has a net moment of 0.5 μB per formula unit, and the values are for another. Spins are opposed in all of the Y1–Y1 pairs at 3.60 Å and in none of the Y2–Y2 pairs at 3.63 Å. The spins form (100) layers 2.8 Å apart, two up and two down. Only some starts reach its moments, and DFT often gives such a metal moments that the real one lacks, so this one's may not be real.", "This is the lowest state found from seven collinear starts. The list's distances and energies, per Y, are from rougher runs with fewer k-points, on the structure relaxed from parallel spins. With the two compared states relaxed and with the full k-points, this state lies 3.7 meV per Y below parallel spins."]}}